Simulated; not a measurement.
{"step": "Ir(Me-amd)(CO)2* → Ir(CO)2* + Me-amd*", "abbreviations": {"Me-amd": "N,N'-dimethylacetamidinate, C4H9N2"}, "face": "IrAl(110)", "about": "Part of a network of reactions for the thermal atomic layer deposition of IrAl on itself. The slab was cut from the crystal at rev-vdW-DF2's lattice (a = 3.006 Å), and is 6.5 Å thick, with its lowest 50% of atoms held and Al and Ir outermost. In rev-vdW-DF2 it had the lowest surface energy, by only 1 to 3%, of 8 endings of 5 low-index faces that aren't polar, each in its smallest cell, at chemical potentials midway between those of the film's equilibria with its two neighbouring solids. In rev-vdW-DF2's tests of this slab with Cl, CO and an adatom, a finer k-mesh than the energies' moved an energy of adsorption by up to 0.04 eV (2.2%), a wider cell (where the site was the same) by 0.02 eV (1.0%), and more held layers by 0.08 eV (4.1%), where the percentages are of those energies' mean size.", "method": "Plane-wave PAW DFT in our DFT code. rev-vdW-DF2 made the structures and vibrations, from starts that learned potentials proposed, and r²SCAN+rVV10, optB88-vdW and RPBE are single points on those structures. optB88-vdW is close kin to rev-vdW-DF2, so their agreement shows little, and RPBE has no dispersion, so it binds large fragments too weakly. A star marks what is adsorbed. Each fragment is alone in its cell on a clean face, where a film that grows is crowded and rough. Energies are electronic, with no zero-point energy unless they say so. The slab is Al56Ir56, with its lowest 56 atoms held, in a cell of 1.79 nm² by 25 Å, with a dipole correction. Its k-mesh is 2×2 shifted for structures and 2×2 shifted for energies, which are extrapolated from a Gaussian smearing of 0.2 eV. Each energy had a search for lower electronic states. rev-vdW-DF2's also tested for a magnet, and the other methods have spin only where it found one. Wavenumbers are with the slab held still, so by the reduced mass the stretch of a bond to one of its atoms is too low, by up to about half where that atom is much the lighter. Reactants and products are each at their lowest found, and apart, from runs that aren't among those timed here. For a metal complex that any cycle doses, a whole silane, H2, O2, O3 and N2O, that is only among the forms in which it lands from the gas. Free molecules and solids were relaxed in rev-vdW-DF2 too, in cells and meshes of their own, and each method has one cutoff for them and the slab. Atoms count as bonded within 1.22 times the sum of their covalent radii plus 0.1 Å, and hollows of different stacking aren't told apart.", "search": "The learned potential PET-MAD began 32 scans, and refined the lowest, which it also tried at 24 other places. Another learned potential climbed from 32 copies of the lowest tops. DFT tried 2 of the lowest paths, and a lower one may exist. Moves between sites and conformers are taken to be faster than the step. One calculator jumped between all these structures, which is the likely cause of any warning on its trajectory's energy.", "known_errors": ["Against 15 barriers of small molecules on Ru, Rh, Ir and NiAl, derived from measurements (three are those of functionals that match molecular beams, one of them RPBE), the mean absolute error was 0.41 eV (46% of the mean size) in rev-vdW-DF2, 0.50 (55%) in r²SCAN+rVV10, 0.35 (39%) in optB88-vdW and 0.16 (18%) in RPBE. On average rev-vdW-DF2 put the 7 from the gas 0.56 eV (77%) too low, the 5 splittings on the surface 0.29 eV (31%) too low and the 3 recombinations 0.28 eV (22%) too high. In rev-vdW-DF2, 29 differences between them of over 0.2 eV (0.87 on average) were 58% off, and 86% had the right sign. So rev-vdW-DF2 missed our pass mark (0.2 eV and 25%, with differences under 50% off and 85% right in sign). RPBE met it. Trends between faces are barely tested. No measured case had a halogen, a precursor or a large ligand, or was on Mo or a silicide.", "In all 26 whole reactions that were checked against tabulated enthalpies (of metal halides, carbonyls and RuO₄), all four methods put the way from the gaseous precursor to the film too far uphill, by a mean 1.6 to 1.9 eV a molecule (47% to 57% of the mean size). Their spread doesn't show this error, and how it's shared among the steps is unknown.", "A random 162 steps were searched again on PET-MAD alone, about three times as hard and from another seed. In rev-vdW-DF2 its top was over 0.1 eV lower (about 14% of a typical barrier) in 24, and that much higher in 11. Only 10 of the lower ones were converged saddles that lead to the products, and those were at most 0.5 eV lower.", "As a test of the program alone, VASP made r²SCAN+rVV10 single points on the same structures for 1099 steps of smaller fragments without spin. Its barriers differed from our DFT code's by a mean 0.004 eV (0.6% of their mean size), and by at most 0.03."], "outcome": "The top is a saddle that was converged on DFT's forces, with a negative curvature along its mode. DFT relaxations from its two sides gave the structures before and after it. Those could stop at 0.05 eV/Å, so either may be a shelf and no true minimum.", "top_above_the_reactants_eV": {"rev-vdW-DF2": 0.19, "r²SCAN+rVV10": 0.18, "optB88-vdW": 0.25, "RPBE": 0.18, "range": "0.07 eV, 35% of their mean size (0.07 eV without RPBE)"}, "top_above_the_free_molecule_eV": {"rev-vdW-DF2": -2.85, "r²SCAN+rVV10": -3.31, "optB88-vdW": -2.79, "RPBE": -0.75, "range": "2.56 eV, 106% of their mean size (0.52 eV without RPBE)", "signs": "agree"}, "reaction_energy_eV": {"rev-vdW-DF2": -0.37, "r²SCAN+rVV10": -0.43, "optB88-vdW": -0.33, "RPBE": -0.66, "range": "0.33 eV, 74% of their mean size (0.10 eV without RPBE)", "signs": "agree"}, "rates": {"about": "By transition-state theory, at kT/h over the highest in free energy of the top and the two sides, with no tunnelling, diffusion or count of equivalent paths. Where two fragments meet, a constant is per site, and is to be multiplied by both coverages. The adsorbate's atoms vibrate harmonically on a rigid slab, with imaginary modes and those under 50 cm⁻¹ raised to that, which understates the entropy of what is loosely bound.", "°C": [200, 300, 400], "forward": {"rev-vdW-DF2_zero_point_change_to_the_top_eV": -0.01, "rev-vdW-DF2_prefactor_over_the_top_at_300_°C_per_s": "3.5e+12", "log10_rate_constant_per_s": {"rev-vdW-DF2": [10.6, 10.9, 11.2], "r²SCAN+rVV10": [10.8, 11.1, 11.3], "optB88-vdW": [9.9, 10.4, 10.7], "RPBE": [10.7, 11.0, 11.3], "range": [0.9, 0.7, 0.6], "range_without_RPBE": [0.9, 0.7, 0.6]}}, "backward": {"rev-vdW-DF2_zero_point_change_to_the_top_eV": 0.0, "rev-vdW-DF2_prefactor_over_the_top_at_300_°C_per_s": "2.9e+11", "log10_rate_constant_per_s": {"rev-vdW-DF2": [5.5, 6.5, 7.2], "r²SCAN+rVV10": [5.0, 6.1, 6.9], "optB88-vdW": [5.2, 6.3, 7.0], "RPBE": [2.4, 4.0, 5.1], "range": [3.1, 2.5, 2.1], "range_without_RPBE": [0.5, 0.4, 0.3]}}, "from_the_gas": {"about": "Of an ideal gas that is trapped at every collision, and then either leaves or takes this step, on 15 sites a nm².", "collisions_per_site_and_s_at_10_Pa": [4400.0, 4000.0, 3700.0], "log10_chance_per_collision": {"rev-vdW-DF2": [0.0, 0.0, 0.0], "r²SCAN+rVV10": [0.0, 0.0, 0.0], "optB88-vdW": [0.0, 0.0, 0.0], "RPBE": [-1.2, -2.4, -3.3], "range": [1.2, 2.4, 3.3], "range_without_RPBE": [0.0, 0.0, 0.0]}}}, "in_rev-vdW-DF2": {"apart": {"Ir(Me-amd)(CO)2*": "Ir to 1 Al and 2 Ir; N to 1 Ir; N to 1 Al; C to 1 Ir", "Ir(CO)2*": "Ir to 2 Al and 2 Ir", "Me-amd*": "N to 1 Ir (×2)"}, "along_the_path": {"before": {"eV_against_the_top_on_the_structures_mesh": -0.22, "parting_Ir1–N12_Å": 2.15, "bonded": "Ir to 2 Al and 2 Ir; N to 1 Ir (×2); C to 1 Ir"}, "top": {"eV_against_the_top_on_the_structures_mesh": 0.0, "parting_Ir1–N12_Å": 2.62, "bonded": "Ir to 2 Al and 2 Ir; N to 1 Ir (×2); C to 1 Ir"}, "after": {"eV_against_the_top_on_the_structures_mesh": -0.38, "parting_Ir1–N12_Å": 3.82, "bonded": "Ir to 2 Al and 2 Ir; N to 1 Ir; N to 1 Al and 1 Ir; C to 1 Ir"}}, "at_the_top": {"bonds_to_the_slab_Å": {"Ir1–Al(s)": [2.46, 2.63], "Ir1–Ir(s)": [2.77, 3.05], "N6–Ir(s)": [2.1], "N12–Ir(s)": [2.11], "C19–Ir(s)": [2.08]}, "own_bonds_Å": {"C2–N6": 1.48, "N6–C7": 1.33, "C7–C8": 1.51, "C7–N12": 1.38, "N12–C13": 1.48, "Ir1–C17": 1.88, "C17–O18": 1.16, "Ir1–C19": 1.96, "C19–O20": 1.19}, "bader_charge_e": -1.17, "bader_charges_e": {"Ir1": -0.39, "C2": 0.3, "N6": -1.06, "C7": 0.95, "C8": 0.02, "N12": -1.01, "C13": 0.29, "C17": 0.91, "O18": -1.1, "C19": 0.79, "O20": -1.11}, "work_function_eV": {"clean": 5.18, "with_it": 4.74}, "d_band_centre_of_the_bonded_atoms_when_clean_eV": -1.7, "largest_move_of_a_slab_atom_Å": 0.19, "wavenumbers_cm-1": "81i 35 46 60 64 86 95 112 119 131 179 220 228 252 266 282 311 333 379 399 404 442 472 473 482 520 549 558 616 806 952 999 1005 1073 1081 1096 1110 1132 1290 1356 1367 1393 1404 1424 1438 1442 1460 1463 1480 1749 1963 2884 2912 2961 2984 2995 3003 3010 3041 3110", "structure_Å": "Ir1 0.00 0.00 1.87; C2 1.86 4.41 2.80; H3 2.66 4.75 2.14; H4 1.44 5.29 3.30; H5 2.31 3.73 3.55; N6 0.85 3.70 1.99; C7 -0.17 3.15 2.64; C8 -0.34 3.36 4.13; H9 -0.41 2.39 4.65; H10 0.48 3.92 4.57; H11 -1.27 3.91 4.33; N12 -1.11 2.36 2.01; C13 -2.38 2.18 2.74; H14 -2.25 1.94 3.80; H15 -2.93 1.35 2.27; H16 -2.99 3.10 2.66; C17 -0.79 -0.25 3.56; O18 -1.24 -0.54 4.59; C19 1.11 -1.61 1.96; O20 1.55 -2.35 2.78; Al(s) 1.31 1.14 -0.10; Al(s) -1.44 -0.69 0.00; Ir(s) -1.20 2.02 -0.07; Ir(s) 1.21 -1.50 -0.11; Ir(s) 1.15 3.72 -0.09"}}, "notes": ["Whatever has over nine atoms other than H is in a wider cell than the rest. Each energy is taken against its own cell's clean slab."], "run_times": ["a search for a fragment's poses with the learned potential PET-MAD (132 atoms): 4,025 s on 16 vCPUs (Intel Xeon).", "a search for a step's saddles with the learned potential PET-MAD (132 atoms): 1,507 s on 16 vCPUs (Intel Xeon).", "rev-vdW-DF2 search for a saddle and its ends in our DFT code, with the learned potential PET-MAD choosing the steps (132 atoms): 2,377 s on 16 vCPUs (AMD EPYC).", "rev-vdW-DF2 relaxation of a slab in our DFT code (112 atoms): 81 s on 16 vCPUs (AMD EPYC).", "rev-vdW-DF2 single point on a slab in our DFT code, with a search for lower electronic states, 3 runs (112 to 132 atoms): 57 to 543 s each on 16 vCPUs (AMD EPYC, Intel Xeon).", "r²SCAN+rVV10 single point on a slab in our DFT code, with a search for lower electronic states, 2 runs (112 to 132 atoms): 143 to 245 s each on 16 vCPUs (AMD EPYC).", "optB88-vdW single point on a slab in our DFT code, with a search for lower electronic states, 2 runs (112 to 132 atoms): 75 to 82 s each on 16 vCPUs (AMD EPYC, Intel Xeon).", "RPBE single point on a slab in our DFT code, with a search for lower electronic states, 2 runs (112 to 132 atoms): 46 to 50 s each on 16 vCPUs (AMD EPYC).", "searches for saddles and their ends with a learned potential, and not DFT (132 atoms): 44 s on one shared H100.", "rev-vdW-DF2 force constants of an adsorbate by finite differences in our DFT code, 4 runs (132 atoms): 1,729 to 4,591 s each on 16 vCPUs (Intel Xeon)."]}